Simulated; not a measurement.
{"formula": "ScCoGa2", "space_group": "Pnma", "property": "electric field gradients and quadrupole couplings", "method": {"name": "r²SCAN", "program": "dft", "known_error": "In our tests on 74 crystals, 83 quadrupole couplings of various elements lay typically 10% from the measured ones, and within 25% four times in five, though small ones can be far off."}, "notes": ["The gradients are for atoms at rest. Vzz is the tensor's principal value of largest size. A coupling is the size of eQVzz/h, for the isotope's tabulated quadrupole moment Q (Stone, IAEA, INDC(NDS)-0833, 2021).", "The remaining notes are on the crystal's structure and ground state.", "r²SCAN puts the magnetic metals Cr, Fe and Co too low in energy beside many of their compounds, so one that has been made can seem unstable, most of all where that element is among its competing phases."], "caution": "Some of these results are doubtful; see the notes after them.", "values": {"sites": {"Sc": {"Vzz_1e21_V_per_m2": -3.15, "asymmetry": 0.98, "isotope": "45Sc", "quadrupole_coupling_size_MHz": 16.8, "highest_NQR_line_MHz": 3.22}, "Co": {"Vzz_1e21_V_per_m2": 2.47, "asymmetry": 0.15, "isotope": "59Co", "quadrupole_coupling_size_MHz": 25.1, "highest_NQR_line_MHz": 5.37}, "Ga": {"Vzz_1e21_V_per_m2": 7.97, "asymmetry": 0.65, "Vzz_axis": "at 83° to its shortest bond (to Co)", "isotope": "69Ga", "quadrupole_coupling_size_MHz": 33.0, "highest_NQR_line_MHz": 17.6}}}, "structure": {"cell": {"a": 7.205, "b": 6.59, "c": 5.169}, "sites": [["Sc", "4c", 0.0384, 0.25, 0.1086], ["Co", "4c", 0.3876, 0.25, 0.8662], ["Ga", "8d", 0.1745, 0.0515, 0.6092]], "relaxed_in": "r²SCAN", "starting_structure": "a calculated one from the Alexandria database"}, "ground_state": {"method": "r²SCAN", "program": "dft", "energy_above_hull_meV_per_atom": 43, "magnetic_order": "none"}, "notes_on_the_results": {"notes": ["By Löwdin's projections, Ga's p orbital along the axis of Vzz holds 0.77 electrons, and the two across it 0.86 each on average. These counts move charge from anions to cations, so they compare only between sites with like neighbours, and to about 0.03 electron. In our tests an imbalance of under 0.2 electron followed the gradient poorly.", "At Sc and Co, a coarser mesh of k-points may change the gradient by up to a quarter, or by 0.04 × 10²¹ V/m² where it is small.", "Where the asymmetry is near 1, Vzz's sign and axis say little.", "The remaining notes are on the crystal's structure and ground state.", "Another structure of this formula, one built by analogy with a form of ScNiGa₂, in space group Cmcm, lies 18 meV per atom below the crystal."]}, "run_times": {"this_property": ["r²SCAN single point with electric field gradients, 2 runs (16 atoms): 34 s (350 k-points) and 45 s (756 k-points) on 16 vCPUs (Intel Xeon).", "r²SCAN single point (16 atoms, 350 k-points): 17 s on 16 vCPUs (Intel Xeon).", "Together these used 26 vCPU-minutes."]}}